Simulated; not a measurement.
{"formula": "La3SbAsO", "space_group": "P2_1/m", "property": "electric field gradients and quadrupole couplings", "method": {"name": "r²SCAN+rVV10", "program": "dft", "known_error": "These runs use the DFT code's usual PAW data, as the ground state did."}, "notes": ["The gradients are for atoms at rest. Vzz is the tensor's principal value of largest size. A coupling is the size of eQVzz/h, for the isotope's tabulated quadrupole moment Q (Stone, IAEA, INDC(NDS)-0833, 2021). A site's number counts its element's sites in the structure's order.", "Spin–orbit coupling is left out, which can move the gradients at and beside Sb. In our tests it moved some heavy elements' by next to nothing, and Bi's in Bi₂Se₃ by over half.", "The gradients are those of the magnetic state, whose order, uneven filling of the orbitals or slight distortion can give a site a gradient or an asymmetry that the structure's symmetry forbids. Where it makes a site's atoms differ, the largest is given. An NQR line leaves out the hyperfine field of that order, which would split it."], "caution": "Some of these results are doubtful; see the notes after them.", "structure": {"cell": {"a": 9.089, "b": 4.31, "c": 9.318, "beta": 101.15}, "sites": [["La", "2e", 0.078, 0.25, 0.3308], ["La", "2e", 0.3313, 0.25, 0.9826], ["La", "2e", 0.6102, 0.25, 0.3509], ["Sb", "2e", 0.6693, 0.25, 0.7221], ["As", "2e", 0.1549, 0.25, 0.6594], ["O", "2e", 0.5857, 0.25, 0.0903]], "relaxed_in": "r²SCAN+rVV10", "starting_structure": "a calculated one from the Alexandria database"}, "values": {"sites": {"La1": {"Vzz_1e21_V_per_m2": 13.8, "asymmetry": 0.04, "isotope": "139La", "quadrupole_coupling_size_MHz": 68.9, "highest_NQR_line_MHz": 14.8}, "La2": {"Vzz_1e21_V_per_m2": 12.2, "asymmetry": 0.41, "isotope": "139La", "quadrupole_coupling_size_MHz": 60.6, "highest_NQR_line_MHz": 12.8}, "La3": {"Vzz_1e21_V_per_m2": -6.07, "asymmetry": 0.1, "isotope": "139La", "quadrupole_coupling_size_MHz": 30.2, "highest_NQR_line_MHz": 6.47}, "Sb": {"Vzz_1e21_V_per_m2": 5.69, "asymmetry": 0.09, "isotope": "121Sb", "quadrupole_coupling_size_MHz": 74.7, "highest_NQR_line_MHz": 22.4}, "As": {"Vzz_1e21_V_per_m2": 2.1, "asymmetry": 0.88, "Vzz_axis": "at 22° to its shortest bond (to La)", "isotope": "75As", "quadrupole_coupling_size_MHz": 15.8, "highest_NQR_line_MHz": 8.86}, "O": {"Vzz_1e21_V_per_m2": 0.44, "asymmetry": 0.15, "isotope": "17O", "quadrupole_coupling_size_MHz": 0.274, "highest_NQR_line_MHz": 0.082}}}, "ground_state": {"method": "r²SCAN+rVV10", "program": "dft", "energy_above_hull_meV_per_atom": 47, "magnetic_order": "ferromagnetic", "kind_of_order_is_decided_in_this_method": false}, "notes_on_the_results": {"notes": ["At La1, La2, La3, Sb and O, a coarser mesh of k-points may change the gradient by up to a quarter, or by 0.04 × 10²¹ V/m² where it is small.", "Where the asymmetry is near 1, Vzz's sign and axis say little.", "The remaining notes are on the crystal's structure and ground state.", "The magnetic order is undecided, since no order with opposed spins was tried. DFT often gives a metal weak moments that the real one lacks, so this one's may not be real."]}, "run_times": {"this_property": ["r²SCAN+rVV10 single point with electric field gradients (12 atoms, 528 k-points, spin-polarised): 6.2 min on 16 vCPUs (Intel Xeon).", "r²SCAN+rVV10 single point with electric field gradients on a coarser k-mesh as a check (12 atoms, 252 k-points, spin-polarised): 1.9 min on 16 vCPUs (Intel Xeon).", "Together these used 2.2 vCPU-hours."]}}